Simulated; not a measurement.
{"formula": "RuB2", "space_group": "Pmmn", "property": "Bader charges", "method": {"name": "r²SCAN, with Bader's analysis of the density", "program": "our DFT code", "known_error": "In our tests on over 100 crystals, our DFT code's and VASP's mean charges of an element differed by 0.01 e in the median, and by about 0.3 e at most, in perchlorates, where our DFT code's match a calculation with all the electrons."}, "notes": ["A Bader charge is not an oxidation state: in a salt it's usually smaller, and in an alloy it also counts how the atoms share the space.", "Our own script averages the atoms' charges, and gives any maximum of the density on a bond between two like atoms of a non-metal or metalloid to those atoms.", "Electrons between the atoms, as in an electride, count as an atom's unless the density has a maximum there."], "caution": "The crystal's structure or ground state is in some doubt; see the notes after the results.", "structure": {"origin_choice": 2, "cell": {"a": 2.867, "b": 4.644, "c": 4.038}, "sites": [["Ru", "2a", 0.25, 0.25, 0.1532], ["B", "4e", 0.25, 0.054, 0.6374]], "relaxed_in": "r²SCAN", "starting_structure": "a measured one from the Crystallography Open Database"}, "values": {"mean_charges_e": {"Ru": 0.17, "B": -0.08}, "mean_basin_volumes_Å3": {"Ru": 12.9, "B": 7.0}}, "ground_state": {"method": "r²SCAN", "program": "our DFT code", "energy_above_hull_meV_per_atom": 0, "magnetic_order": "none"}, "notes_on_the_results": {"notes": ["The remaining notes are on the crystal's structure and ground state.", "Learned potentials relaxed some other structures of this formula and put them higher, and DFT didn't calculate them, so one may still be lower."]}, "run_times": {"this_property": ["Our DFT code, r²SCAN single point with Bader charges (6 atoms, 1,584 k-points): 13 s on 4 vCPUs (AMD EPYC)."]}}